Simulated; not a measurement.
{"formula": "C8H9N3S", "space_group": "P2_1", "property": "effective masses", "method": {"name": "r²SCAN+rVV10 without spin–orbit coupling or phonons, as the bare bands' conductivity masses, averaged over each edge's carriers at 300 K", "program": "The DFT code and BoltzTraP2 26.3.1"}, "notes": ["A carrier's mass is the harmonic mean over directions.", "The distance to the next band is the least at one k-point, among the states within 0.1 eV of the edge.", "Coordinates of k are in the reciprocal axes of the conventional cell.", "The remaining notes are on the crystal's structure and ground state.", "In a crystal of molecules, the gap in r²SCAN+rVV10 was typically 35 to 45% narrower than by G₀W₀ in our tests."], "structure": {"cell": {"a": 3.831, "b": 7.248, "c": 13.902, "beta": 92.13}, "sites": [["C", "2a", 0.0228, 0, 0.1353], ["C", "2a", 0.0583, 0.0703, 0.228], ["C", "2a", 0.0584, 0.7488, 0.7488], ["C", "2a", 0.1314, 0.6125, 0.935], ["C", "2a", 0.149, 0.1667, 0.3948], ["C", "2a", 0.2172, 0.8609, 0.82], ["C", "2a", 0.2502, 0.7888, 0.9126], ["C", "2a", 0.3484, 0.0492, 0.7955], ["H", "2a", 0.1151, 0.8631, 0.1182], ["H", "2a", 0.1579, 0.5619, 1.0083], ["H", "2a", 0.1536, 0.1285, 0.7535], ["H", "2a", 0.2769, 0.305, 0.5152], ["H", "2a", 0.3115, 0.5952, 0.4528], ["H", "2a", 0.3747, 0.8724, 0.9687], ["H", "2a", 0.3442, 0.9775, 0.5863], ["H", "2a", 0.4189, 0.127, 0.8606], ["H", "2a", 0.421, 0.5397, 0.2484], ["N", "2a", 0.0032, 0.8, 0.6537], ["N", "2a", 0.2239, 0.1741, 0.4913], ["N", "2a", 0.4541, 0.0367, 0.528], ["S", "2a", 0.2437, 0.9658, 0.3305]], "relaxed_in": "r²SCAN+rVV10", "starting_structure": "a measured one from the Crystallography Open Database"}, "values": {"electron_mass_mₑ": 13, "electron_masses_by_direction_mₑ": {"along b": 7.3, "at 16° from [10−1]": 17, "at 31° from the normal to the bc plane": 26}, "electron_density_of_states_mass_mₑ": 19, "effective_density_of_conduction_states_at_300_K_per_cm3": 2.1e+21, "conduction_bottom_at": "near k = (0.27, 0.38, −0.25)", "distance_to_the_next_conduction_band_eV": 0.0, "hole_mass_mₑ": 7.4, "hole_masses_by_direction_mₑ": {"along a": 2.8, "along b": 33, "normal to the ab plane": 45}, "hole_density_of_states_mass_mₑ": 6.9, "effective_density_of_valence_states_at_300_K_per_cm3": 4.6e+20, "valence_top_at": "zone-boundary point k = (0, 0, 0.5)", "distance_to_the_next_valence_band_eV": 0.0}, "ground_state": {"method": "r²SCAN+rVV10", "program": "dft", "energy_above_hull_meV_per_atom": 202, "magnetic_order": "none"}, "notes_on_the_results": {"on_the_method": {"known_error": "We have no test on crystals of molecules or on bands as narrow as its electrons' and holes', whose masses depend strongly on the functional, and whose real carriers often hop as small polarons."}}, "run_times": {"this_property": ["r²SCAN+rVV10 single point with band energies, 6 runs (42 atoms, 24 k-points): from 5 s (bands at 1 k-point) to 69 s (bands at 320 k-points) on 16 vCPUs, summing to 3.5 min.", "BoltzTraP2, band interpolation and Boltzmann transport (42 atoms, 6 bands, 409 irreducible k-points): 4 s on 4 vCPUs (AMD EPYC).", "Together these used 57 vCPU-minutes."]}}